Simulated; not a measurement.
{"formula": "ThGeSe", "space_group": "I4/mmm", "property": "plasma frequency and Fermi velocity", "method": {"name": "r²SCAN", "program": "The DFT code and BoltzTraP2 26.3.1", "known_error": "In our tests on 28 metals, its plasma frequencies missed the measured ones by 13% in the median and were mostly too high, most of all in the magnets Fe and FeSn, at 1.7 and 2.6 times the measured."}, "notes": ["BoltzTraP2 interpolated the bands from 14850 irreducible k-points. The sums over the Fermi surface are at 300 K, without spin–orbit coupling. The plasma frequency is Drude's, unscreened. All electrons are taken to have one mean free path λ, which isn't calculated. Correlations that make electrons heavier are left out."], "values": {"plasma_frequency_eV": 3.4, "rms_fermi_velocity_1e5_m_per_s": 8.02, "resistivity_times_mean_free_path_1e-16_ohm_m2": 37.2, "lowest_plasma_frequency_eV": 0.99, "highest_plasma_frequency_eV": 4.11, "resistivity_times_mean_free_path_along_best_axis_1e-16_ohm_m2": 26.0, "resistivity_times_mean_free_path_along_worst_axis_1e-16_ohm_m2": 273}, "structure": {"cell": {"a": 4.064, "c": 17.623}, "sites": [["Th", "4e", 0, 0, 0.1323], ["Ge", "4c", 0, 0.5, 0], ["Se", "4e", 0, 0, 0.3117]], "relaxed_in": "r²SCAN", "starting_structure": "a calculated one from the Materials Project"}, "ground_state": {"method": "r²SCAN", "program": "dft", "energy_above_hull_meV_per_atom": 0, "magnetic_order": "none"}, "notes_on_the_results": {"notes": ["The plasma frequency is 4.11 eV in the ab plane and 0.99 along c, with a root mean square of 3.40. On their own k-mesh, these sums have 0.17 states per eV and atom at the Fermi level.", "The resistivity times λ is 26.0 × 10⁻¹⁶ Ω m² in the ab plane and 273 along c, with a harmonic mean of 37.2."]}, "run_times": {"this_property": ["r²SCAN single point with band energies, 2 runs (6 atoms, 400 k-points): 19 s (bands at 60 k-points) and 20 s (bands at 157 k-points) on 4 vCPUs (AMD EPYC).", "r²SCAN single point with band energies, 18 runs (6 atoms, 400 k-points): from 11 s (bands at 320 k-points) to 40 s (bands at 2,475 k-points) on 16 vCPUs (AMD EPYC), summing to 7.3 min.", "BoltzTraP2, band interpolation and Boltzmann transport, 5 runs (6 atoms, 2 bands): from 3 s (60 irreducible k-points) to 35 s (2,208 irreducible k-points) on 4 vCPUs (AMD EPYC), summing to 55 s.", "BoltzTraP2, band interpolation and Boltzmann transport, 2 runs (6 atoms, 2 bands): 3.3 min (6,664 irreducible k-points) and 26 min (14,850 irreducible k-points) on 32 vCPUs (Intel Xeon).", "Together these used 18 vCPU-hours."]}}